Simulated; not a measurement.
{"formula": "Sb3TeS6", "space_group": "P2_1/m", "property": "pair of antisites", "of": {"defect": "Sb and Te on each other's sites", "charge": 0}, "method": {"name": "r²SCAN+rVV10 supercell, relaxed in a fixed cell", "program": "dft", "known_error": "It wasn't checked against measurement; in our tests larger cells changed it by up to 0.52 eV, and may change it by more where the two atoms aren't neighbours or leave their sites."}, "notes": ["An element's sites are numbered in the order in which the structure lists them.", "The values leave out spin–orbit coupling."], "values": {"energy_to_exchange_two_nearby_atoms_eV": null}, "structure": {"cell": {"a": 12.329, "b": 4.098, "c": 11.532, "beta": 114.3}, "sites": [["Sb", "2e", 0.0634, 0.25, 0.3544], ["Sb", "2e", 0.4018, 0.25, 0.8579], ["Sb", "2e", 0.6397, 0.25, 0.5379], ["Te", "2e", 0.8431, 0.25, 0.016], ["S", "2e", 0.0443, 0.25, 0.8927], ["S", "2e", 0.2386, 0.25, 0.2982], ["S", "2e", 0.4353, 0.25, 0.0828], ["S", "2e", 0.4885, 0.25, 0.6277], ["S", "2e", 0.762, 0.25, 0.1745], ["S", "2e", 0.8737, 0.25, 0.4983]], "relaxed_in": "r²SCAN+rVV10", "starting_structure": "a calculated one from the Alexandria database"}, "ground_state": {"method": "r²SCAN+rVV10", "program": "dft", "energy_above_hull_meV_per_atom": 102, "magnetic_order": "none"}, "notes_on_the_results": {"notes": ["Its energy isn't settled. Of the 28 atoms over 5.2 Å away, it moves 10 by more than the 0.5 Å that is allowed. The largest such move is S's 0.92 Å, so the supercell may be too small for it, or the crystal unstable. The crystal itself has a lower form, into which the defect lets it relax. With both atoms back on their own sites, the supercell of 60 atoms relaxes to 27 meV per atom under the crystal, or 1.65 eV in all. There S has moved furthest, by 0.92 Å, and to within 0.1 Å the space group is P1. In a supercell of 60 atoms that repeats every 11.5 Å, the calculation gave −0.20 eV for the exchange of Sb2–Te (4.36 Å). The swap is set against the supercell relaxed without it, which lies 1.65 eV under the undistorted crystal. A lone swap's energy in this crystal may be very different, so nothing here counts as a value. A learned potential (PET-OMat) finds the crystal itself ready to distort, as DFT does, so DFT started from the undistorted crystal. Other minima weren't looked for, and one may be lower."]}, "run_times": {"this_property": ["The learned potential PET-OMat, relaxations of a supercell with an antisite pair (60 atoms, 4 defect positions): 63 s on 16 vCPUs (AMD EPYC).", "r²SCAN+rVV10 relaxation in a fixed cell, 5 runs (60 atoms, 16 k-points): from 87 s (10 steps) to 4.6 min (20 steps) on 16 vCPUs, summing to 15 min.", "r²SCAN+rVV10 single point, 4 runs: from 9 s (20 atoms, 48 k-points) to 4.8 min (60 atoms, 90 k-points) on 16 vCPUs, summing to 7.5 min.", "Together these used 6.4 vCPU-hours.", "Its runs, timed or not, include those on the perfect crystal."]}}